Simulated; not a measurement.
{"formula": "CrCo2GaC", "space_group": "P4/mmm", "property": "magnetocrystalline anisotropy and orbital moments", "method": {"name": "r²SCAN with spin–orbit coupling, in the projected form, by second variation, summed by tetrahedra, without the spins' canting", "program": "dft", "known_error": "On 20 ferromagnetic metals in our tests, given their measured structures and orders, it had the measured easy direction for 16 and the anisotropy constant within a factor of two for 10, but another order can reverse its sign. r²SCAN has no unique form for spins that can tilt. On 60 random magnets with small cells, in the DFT code but with smearing, older PAW data and coarser k-meshes, the spin–orbit part in its multicollinear form, which we trust less, differed from the projected form's by a median of 21%, and had the other sign for 6."}, "notes": ["The anisotropy is for 0 K, and includes the dipolar energy. We haven't tested the orbital moments against measurements.", "The remaining notes are on the crystal's structure and ground state.", "r²SCAN puts the magnetic metals Cr, Fe and Co too low in energy beside many of their compounds, so one that has been made can seem unstable, most of all where that element is among its competing phases.", "r²SCAN can give a metal moments that are too large, or that the real one lacks, and can choose the wrong order."], "structure": {"cell": {"a": 3.768, "c": 3.817}, "sites": [["Cr", "1a", 0, 0, 0], ["Co", "2e", 0, 0.5, 0.5], ["Ga", "1c", 0.5, 0.5, 0], ["C", "1b", 0, 0, 0.5]], "relaxed_in": "r²SCAN", "starting_structure": "a calculated one from the Alexandria database"}, "values": {"anisotropy_constant_MJ_per_m3": -2.22, "anisotropy_energy_meV_per_magnetic_atom": -0.25, "easy_plane_at_right_angles_to": "c", "direction_is_clear_of_the_k_point_error": true, "field_that_turns_it_out_of_the_plane_T": 7.1, "spin_magnetisation_T": 0.79, "orbital_moments_μB": {"spins along c": {"Cr": 0.003, "Co": 0.026, "C": -0.004}, "spins along a": {"Cr": 0.016, "Co": 0.047, "C": 0.002}}}, "ground_state": {"method": "r²SCAN", "program": "dft", "energy_above_hull_meV_per_atom": 90, "magnetic_order": "ferromagnetic"}, "notes_on_the_results": {"notes": ["Spin–orbit coupling is added to the collinear state by second variation. In r²SCAN the spin moments within atomic spheres are Cr 1.60, Co 0.95, Ga −0.09, C −0.10 μB. The magnetic atoms are taken to be those of Cr and Co.", "The spins lie in the plane at right angles to c. Along c they cost 0.250 meV per magnetic atom more, so K = −2.22 MJ/m³, to within about 0.04 from the k-points and how they are summed.", "In meV per magnetic atom, the energy along a less that along c is made of −0.245 from spin–orbit coupling in second variation with smearing, −0.010 from removing the smearing and +0.005 from the dipolar fields between the atoms (without a sample's shape). Half the change in each element's spin–orbit energy is Cr −0.069, Co −0.159, Ga −0.013, C +0.000. That splits what two elements cause together equally between them, and would add up to the first part if second order were exact.", "Orbital moments are means over a site's atoms, projected on orthogonalised (Löwdin) atomic orbitals, in second variation, and positive where parallel to the atom's spin.", "As a magnet it has no easy axis, and so no magnetic hardness.", "The dipolar part is summed over the spin density of the run without spin–orbit coupling. It leaves out each atom's field on itself, taking an atom to be all the points that lie nearest to it. With touching spheres as the atoms, it would be +0.000 meV per magnetic atom, in place of +0.005.", "In its projected form, r²SCAN sees the spin density only along the direction that is being tested, so a tilt of the spins away from that direction has no exchange field. Symmetry lets the spins cant when they lie along some of these directions. The projected form leaves out the energy of that canting, which can exceed the whole anisotropy, and reverse its sign.", "The finest k-mesh has 5,488 points. The directions' energies are summed on it by tetrahedra, which have no smearing but converge more slowly with the k-mesh. The density, the spin and orbital moments and the elements' shares have a Gaussian smearing of 0.1 eV. The PAW data and the cutoff, of 561 eV, are the defaults of the DFT code."]}, "run_times": {"this_property": ["r²SCAN single point (5 atoms, 686 k-points, spin-polarised): 10 s on 4 vCPUs (Intel Xeon).", "NumPy and SciPy, dipolar sum over the spin density: 2 s on 4 vCPUs (Intel Xeon).", "r²SCAN single point with force-theorem magnetic anisotropy, continued from the converged state (5 atoms, 686 k-points, 5,488-point k-mesh for the non-self-consistent bands, spin-polarised): 66 s on 4 vCPUs (Intel Xeon).", "Together these used 5.2 vCPU-minutes."]}}